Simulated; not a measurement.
{"formula": "YNb2O5N", "space_group": "P1", "property": "band gap", "method": {"name": "HSE06, without phonons or spin–orbit coupling, but for the values that name the coupling", "program": "dft", "known_error": "In our tests on 25 oxides of early transition metals to which it gave 2 to 4 eV, HSE06 missed the measured gap, mostly an edge of absorption, by 0.4 eV on average, and was usually too wide."}, "notes": ["Coordinates of k are in the reciprocal axes of the conventional cell."], "caution": "The crystal's structure or ground state is in some doubt; see the notes after the results.", "values": {"band_gap_eV": 3.92, "gap_type": "direct", "valence_top_at": "zone-boundary point k = (0, 0, 0.5)", "conduction_bottom_at": "zone-boundary point k = (0, 0, 0.5)", "least_direct_gap_eV": 3.92, "band_gap_with_spin_orbit_eV": 3.91}, "structure": {"cell": {"a": 5.256, "b": 5.665, "c": 14.885, "alpha": 89.91, "beta": 89.88, "gamma": 89.83}, "sites": [["Y", "1a", 0, 0, 0], ["Y", "1a", -0.001, 0.5073, 0.5017], ["Y", "1a", 0.5047, 0.0423, 0.5002], ["Y", "1a", 0.5088, 0.5326, 0.9981], ["Nb", "1a", 0.0594, 0.4529, 0.1659], ["Nb", "1a", 0.0737, 0.972, 0.3374], ["Nb", "1a", 0.4249, 0.5904, 0.6688], ["Nb", "1a", 0.4547, 0.0856, 0.8395], ["Nb", "1a", 0.5574, 0.5864, 0.3335], ["Nb", "1a", 0.5743, 0.0674, 0.1626], ["Nb", "1a", 0.9408, 0.9574, 0.6675], ["Nb", "1a", 0.9404, 0.4592, 0.8304], ["O", "1a", 0.1063, 0.1428, 0.7552], ["O", "1a", 0.1683, 0.6713, 0.0847], ["O", "1a", 0.2166, 0.8446, 0.5881], ["O", "1a", 0.2253, 0.3347, 0.9041], ["O", "1a", 0.2815, 0.7092, 0.4088], ["O", "1a", 0.2805, 0.2056, 0.0934], ["O", "1a", 0.3311, 0.8549, 0.9157], ["O", "1a", 0.3353, 0.3671, 0.5851], ["O", "1a", 0.3761, 0.4159, 0.2431], ["O", "1a", 0.399, 0.9024, 0.2619], ["O", "1a", 0.6096, 0.9091, 0.7388], ["O", "1a", 0.6137, 0.4108, 0.7555], ["O", "1a", 0.6674, 0.3666, 0.4146], ["O", "1a", 0.7106, 0.7212, 0.5899], ["O", "1a", 0.777, 0.8339, 0.4049], ["O", "1a", 0.7846, 0.3278, 0.0911], ["O", "1a", 0.8345, 0.1864, 0.5855], ["O", "1a", 0.8349, 0.682, 0.9123], ["O", "1a", 0.8752, 0.6218, 0.2563], ["O", "1a", 0.8992, 0.1357, 0.2378], ["N", "1a", 0.1066, 0.643, 0.7361], ["N", "1a", 0.1673, 0.1919, 0.4142], ["N", "1a", 0.6697, 0.8464, 0.0862], ["N", "1a", 0.7238, 0.2044, 0.9054]], "relaxed_in": "r²SCAN", "starting_structure": "a calculated one from the Alexandria database"}, "ground_state": {"method": "r²SCAN", "program": "dft", "energy_above_hull_meV_per_atom": 73, "band_gap_eV": 3.03, "magnetic_order": "none"}, "notes_on_the_results": {"notes": ["The conduction bands are as low at Γ, to within 0.01 eV.", "The gap with spin–orbit coupling is HSE06's, less the 0.01 eV that the coupling takes from the gap in r²SCAN on this structure.", "The remaining notes are on the crystal's structure and ground state.", "Another structure of this formula, one from the Materials Project in space group P1 too but with its atoms arranged differently, lies 15 meV per atom below the crystal."]}, "run_times": {"this_property": ["HSE06 single point with band energies (36 atoms, 12 k-points, bands at 7 k-points): 3.8 min on 16 vCPUs (Intel Xeon).", "r²SCAN+SOC single point with band energies (36 atoms, 24 k-points, with a search for the band edges over many further k-points): 11 min on 16 vCPUs (Intel Xeon).", "Together these used 3.8 vCPU-hours.", "Of these, the runs added for a study of the band edges with spin–orbit coupling (methods run: r²SCAN+SOC) used 2.8 vCPU-hours.", "A calculation may also rest on runs that weren't added for it."]}}